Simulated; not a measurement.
{"formula": "Rb2Ba6Sb5HO", "space_group": "I4/mcm", "property": "infrared spectrum", "method": {"name": "r²SCAN+rVV10, from the harmonic vibrations at Γ and the Born charges, with the response to a field in r²SCAN", "program": "dft", "known_error": "In our tests of r²SCAN on 200 measured infrared and Raman lines of 41 crystals, half of the frequencies were within 1.6% and nine in ten within 7%, soft ones worst, but no intensity was compared with a measurement."}, "notes": ["By symmetry, the optical modes are 6A1g + 3B1g + 6B2g + 11Eg, seen in Raman spectra alone; 8A2u + 13Eu, seen in infrared spectra alone; and 4A1u + 5A2g + 5B1u + 2B2u, seen in neither.", "Only a few kinds of bond are examined in naming a mode's motion, so it may also stretch others.", "The lines are at their harmonic, transverse frequencies. Stability away from Γ wasn't calculated. Intensities are areas, averaged over directions and for a mole of the formula as it's written. A relative one has the largest as 100, and is null where symmetry forbids the line. Brackets give the direction of the field that is absorbed. Only the main shares of the kinetic energy are given.", "The values leave out spin–orbit coupling.", "The remaining notes are on the crystal's structure and ground state.", "Without spin–orbit coupling, a narrow gap in r²SCAN+rVV10 of a compound of Sb, Te, Hg or Tl can be too wide as well as too narrow."], "structure": {"cell": {"a": 8.822, "c": 28.066}, "sites": [["Rb", "8h", 0.1677, 0.6677, 0], ["Ba", "8f", 0, 0, 0.0932], ["Ba", "16l", 0.1586, 0.6586, 0.194], ["Sb", "4a", 0, 0, 0.25], ["Sb", "16l", 0.116, 0.616, 0.3974], ["O", "4b", 0, 0.5, 0.25], ["H", "4c", 0, 0, 0]], "relaxed_in": "r²SCAN+rVV10", "starting_structure": "a calculated one from the Materials Project"}, "values": {"infrared_active_lines": 21, "strongest_line_cm-1": 954, "its_intensity_km_per_mol": 4108, "total_intensity_km_per_mol": 9499, "highest_polar_longitudinal_frequency_cm-1": 988, "lines": [{"frequency_cm-1": 34, "symmetry": "A2g", "relative_intensity": null, "raman_active": false, "kinetic_energy": "Ba 49%, Sb 33%, Rb 18%"}, {"frequency_cm-1": 39, "symmetry": "Eg", "relative_intensity": null, "raman_active": true, "kinetic_energy": "Sb 57%, Ba 43%"}, {"frequency_cm-1": 40, "symmetry": "A2u (∥ c)", "relative_intensity": 2, "raman_active": false, "kinetic_energy": "Ba 64%, Sb 32%"}, {"frequency_cm-1": 43, "symmetry": "Eg", "relative_intensity": null, "raman_active": true, "kinetic_energy": "Ba 56%, Sb 42%"}, {"frequency_cm-1": 43, "symmetry": "Eu (⊥ c)", "relative_intensity": 0, "raman_active": false, "kinetic_energy": "Sb 53%, Ba 32%"}, {"frequency_cm-1": 45, "symmetry": "Eu (⊥ c)", "relative_intensity": 0, "raman_active": false, "kinetic_energy": "Ba 43%, Rb 32%, Sb 23%"}, {"frequency_cm-1": 45, "symmetry": "A1u", "relative_intensity": null, "raman_active": false, "kinetic_energy": "Ba 98%"}, {"frequency_cm-1": 53, "symmetry": "B1u", "relative_intensity": null, "raman_active": false, "kinetic_energy": "Sb 62%, Ba 27%"}, {"frequency_cm-1": 53, "symmetry": "Eg", "relative_intensity": null, "raman_active": true, "kinetic_energy": "Ba 61%, Sb 35%"}, {"frequency_cm-1": 54, "symmetry": "B2g", "relative_intensity": null, "raman_active": true, "kinetic_energy": "Ba 48%, Sb 45%"}, {"frequency_cm-1": 54, "symmetry": "B1g", "relative_intensity": null, "raman_active": true, "kinetic_energy": "Rb 99%"}, {"frequency_cm-1": 59, "symmetry": "Eu (⊥ c)", "relative_intensity": 0, "raman_active": false, "kinetic_energy": "Rb 72%, Ba 16%"}, {"frequency_cm-1": 59, "symmetry": "A1g", "relative_intensity": null, "raman_active": true, "kinetic_energy": "Rb 48%, Sb 39%"}, {"frequency_cm-1": 61, "symmetry": "A2g", "relative_intensity": null, "raman_active": false, "kinetic_energy": "Sb 41%, Rb 41%, Ba 17%"}, {"frequency_cm-1": 62, "symmetry": "A1g", "relative_intensity": null, "raman_active": true, "kinetic_energy": "Ba 44%, Rb 38%, Sb 18%"}, {"frequency_cm-1": 62, "symmetry": "B2u", "relative_intensity": null, "raman_active": false, "kinetic_energy": "Ba 97%"}, {"frequency_cm-1": 64, "symmetry": "Eu (⊥ c)", "relative_intensity": 3, "raman_active": false, "kinetic_energy": "Rb 56%, Ba 23%, Sb 20%"}, {"frequency_cm-1": 68, "symmetry": "B1g", "relative_intensity": null, "raman_active": true, "kinetic_energy": "Ba 95%"}, {"frequency_cm-1": 69, "symmetry": "Eg", "relative_intensity": null, "raman_active": true, "kinetic_energy": "Rb 75%"}, {"frequency_cm-1": 71, "symmetry": "B2g", "relative_intensity": null, "raman_active": true, "kinetic_energy": "Rb 44%, Ba 42%"}, {"frequency_cm-1": 73, "symmetry": "Eu (⊥ c)", "relative_intensity": 0, "raman_active": false, "kinetic_energy": "Ba 87%"}, {"frequency_cm-1": 73, "symmetry": "A2u (∥ c)", "relative_intensity": 0, "raman_active": false, "kinetic_energy": "Sb 66%, Ba 22%"}, {"frequency_cm-1": 75, "symmetry": "Eg", "relative_intensity": null, "raman_active": true, "kinetic_energy": "Ba 60%, Sb 38%"}, {"frequency_cm-1": 75, "symmetry": "Eu (⊥ c)", "relative_intensity": 0, "raman_active": false, "kinetic_energy": "Sb 50%, Ba 45%"}, {"frequency_cm-1": 75, "symmetry": "A2g", "relative_intensity": null, "raman_active": false, "kinetic_energy": "Ba 65%, Sb 33%"}, {"frequency_cm-1": 77, "symmetry": "B1u", "relative_intensity": null, "raman_active": false, "kinetic_energy": "Rb 87%"}, {"frequency_cm-1": 80, "symmetry": "A2u (∥ c)", "relative_intensity": 0, "raman_active": false, "kinetic_energy": "Ba 82%"}, {"frequency_cm-1": 83, "symmetry": "A1g", "relative_intensity": null, "raman_active": true, "kinetic_energy": "Ba 71%, Sb 15%"}, {"frequency_cm-1": 84, "symmetry": "B2g", "relative_intensity": null, "raman_active": true, "kinetic_energy": "Rb 50%, Sb 31%, Ba 18%"}, {"frequency_cm-1": 85, "symmetry": "A2g", "relative_intensity": null, "raman_active": false, "kinetic_energy": "Sb 49%, Rb 27%, Ba 24%"}, {"frequency_cm-1": 85, "symmetry": "Eg", "relative_intensity": null, "raman_active": true, "kinetic_energy": "Sb 49%, Ba 49%"}, {"frequency_cm-1": 86, "symmetry": "A1u", "relative_intensity": null, "raman_active": false, "kinetic_energy": "Sb 93%"}, {"frequency_cm-1": 86, "symmetry": "Eg", "relative_intensity": null, "raman_active": true, "kinetic_energy": "Ba 57%, Sb 38%"}, {"frequency_cm-1": 88, "symmetry": "Eu (⊥ c)", "relative_intensity": 3, "raman_active": false, "kinetic_energy": "Sb 67%, Ba 32%"}, {"frequency_cm-1": 91, "symmetry": "A2u (∥ c)", "relative_intensity": 2, "raman_active": false, "kinetic_energy": "Rb 71%, Sb 21%"}, {"frequency_cm-1": 93, "symmetry": "B2u", "relative_intensity": null, "raman_active": false, "kinetic_energy": "Sb 97%"}, {"frequency_cm-1": 93, "symmetry": "B1g", "relative_intensity": null, "raman_active": true, "kinetic_energy": "Sb 95%"}, {"frequency_cm-1": 94, "symmetry": "A2g", "relative_intensity": null, "raman_active": false, "kinetic_energy": "Ba 45%, Sb 43%"}, {"frequency_cm-1": 95, "symmetry": "Eu (⊥ c)", "relative_intensity": 7, "raman_active": false, "kinetic_energy": "Sb 48%, Ba 47%"}, {"frequency_cm-1": 95, "symmetry": "Eg", "relative_intensity": null, "raman_active": true, "kinetic_energy": "Ba 57%, Sb 35%"}, {"frequency_cm-1": 98, "symmetry": "Eg", "relative_intensity": null, "raman_active": true, "kinetic_energy": "Sb 58%, Ba 38%"}, {"frequency_cm-1": 102, "symmetry": "B1u", "relative_intensity": null, "raman_active": false, "kinetic_energy": "Ba 64%, Sb 35%"}, {"frequency_cm-1": 104, "symmetry": "A1u", "relative_intensity": null, "raman_active": false, "kinetic_energy": "Ba 95%"}, {"frequency_cm-1": 105, "symmetry": "A2u (∥ c)", "relative_intensity": 4, "raman_active": false, "kinetic_energy": "Ba 69%, Sb 31%"}, {"frequency_cm-1": 106, "symmetry": "Eu (⊥ c)", "relative_intensity": 2, "raman_active": false, "kinetic_energy": "Ba 72%, Sb 28%"}, {"frequency_cm-1": 110, "symmetry": "Eu (⊥ c)", "relative_intensity": 8, "raman_active": false, "kinetic_energy": "Sb 52%, Ba 47%"}, {"frequency_cm-1": 116, "symmetry": "Eg", "relative_intensity": null, "raman_active": true, "kinetic_energy": "Ba 63%, Sb 35%"}, {"frequency_cm-1": 118, "symmetry": "A1g", "relative_intensity": null, "raman_active": true, "kinetic_energy": "Ba 80%, Sb 20%"}, {"frequency_cm-1": 123, "symmetry": "B2g", "relative_intensity": null, "raman_active": true, "kinetic_energy": "Ba 87%"}, {"frequency_cm-1": 135, "symmetry": "A1g", "relative_intensity": null, "raman_active": true, "kinetic_energy": "Ba 89%"}, {"frequency_cm-1": 141, "symmetry": "B1u", "relative_intensity": null, "raman_active": false, "kinetic_energy": "Ba 98%"}, {"frequency_cm-1": 160, "symmetry": "A2u (∥ c)", "relative_intensity": 0, "raman_active": false, "kinetic_energy": "Sb 99%"}, {"frequency_cm-1": 161, "symmetry": "B2g", "relative_intensity": null, "raman_active": true, "kinetic_energy": "Sb 98%"}, {"frequency_cm-1": 161, "symmetry": "A1g", "relative_intensity": null, "raman_active": true, "kinetic_energy": "Sb 97%"}, {"frequency_cm-1": 161, "symmetry": "B1u", "relative_intensity": null, "raman_active": false, "kinetic_energy": "Sb 97%"}, {"frequency_cm-1": 272, "symmetry": "Eu (⊥ c)", "relative_intensity": 29, "raman_active": false, "kinetic_energy": "O 96%", "motion": "stretches Ba–O"}, {"frequency_cm-1": 278, "symmetry": "Eg", "relative_intensity": null, "raman_active": true, "kinetic_energy": "O 94%", "motion": "stretches Ba–O"}, {"frequency_cm-1": 301, "symmetry": "B2g", "relative_intensity": null, "raman_active": true, "kinetic_energy": "O 97%", "motion": "stretches Ba–O"}, {"frequency_cm-1": 315, "symmetry": "A2u (∥ c)", "relative_intensity": 18, "raman_active": false, "kinetic_energy": "O 95%", "motion": "stretches Ba–O"}, {"frequency_cm-1": 401, "symmetry": "Eu (⊥ c)", "relative_intensity": 47, "raman_active": false, "kinetic_energy": "H 99%"}, {"frequency_cm-1": 432, "symmetry": "Eu (⊥ c)", "relative_intensity": 5, "raman_active": false, "kinetic_energy": "H 100%"}, {"frequency_cm-1": 941, "symmetry": "A1u", "relative_intensity": null, "raman_active": false, "kinetic_energy": "H 100%", "motion": "stretches Ba–H"}, {"frequency_cm-1": 954, "symmetry": "A2u (∥ c)", "relative_intensity": 100, "raman_active": false, "kinetic_energy": "H 100%", "motion": "stretches Ba–H"}]}, "ground_state": {"method": "r²SCAN+rVV10", "program": "dft", "energy_above_hull_meV_per_atom": 16, "magnetic_order": "none"}, "notes_on_the_results": {"notes": ["The Born charges, as means over directions and each element's atoms, are 1.23 for Rb, 2.34 for Ba, −2.41 for Sb, −3.03 for O and −1.38 for H. A line's dipole needn't follow from the mean Born charges, since their principal values run from 0.80 to 1.74 for Rb, from 1.83 to 2.88 for Ba, from −3.15 to −1.84 for Sb and from −2.07 to −1.04 for H."]}, "run_times": {"this_property": ["r²SCAN+rVV10 finite-difference Γ-point phonons with their ground state (30 atoms, 32 k-points): 10 min on 16 vCPUs (Intel Xeon).", "r²SCAN DFPT permittivity and Born charges with their ground state (30 atoms, 32 k-points, further k-points of its own for the field's response): 2.9 min on 16 vCPUs (Intel Xeon).", "Together these used 3.5 vCPU-hours."]}}